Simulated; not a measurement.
{"title": "On amorphous HfOF₂, Hhfac hands one hfac to one Hf atom, and leaves with one of the surface's halogen atoms", "sort": "barrier of a ligand exchange", "process": "A model of a step in thermal atomic layer etching. Materials and reagents are varied systematically, so this pair needn't be a known or workable etch.", "equation": "F* + Hhfac → hfac* + HF", "notation": "A star marks what is bound to the surface. Each gas is the one written molecule, though some would condense or form dimers, as those of Al and Ga do strongly. hfac is hexafluoroacetylacetonate.", "surface": "amorphous HfOF₂. The reacting atom is one of the top Hf atoms, chosen for its bonds to F. It starts with 6 F as neighbours, of which 1 F is terminal. Only paths that hand the ligand to that atom were searched. A deeper search found a form 0.24 eV lower in r²SCAN+rVV10, from which no path was sought.", "series": [{"series": "On fluorides and fluorinated surfaces, Hhfac hands one hfac to a metal atom, and leaves with one of the surface's halogen atoms", "what_changes": "the surface", "here": "amorphous HfOF₂"}, {"series": "On amorphous HfOF₂, HL hands one L to one Hf atom, and leaves with one of the surface's halogen atoms", "what_changes": "the ligand L", "here": "hfac"}], "method": {"slab": "The slab is the lowest of 16 melts that were quenched within about 25 ps by the learned potential PET-MAD with D3(BJ). Both its sides were relaxed in r²SCAN+rVV10 before its lowest atoms were held. For this record DFT relaxed all but the 36 held atoms of the slab's 104 (Hf₂₆O₂₆F₅₂), in a periodic cell of 11.80 by 11.80 Å at 90° (1.39 nm²) that is 27.5 Å high.", "dft": "Plane-wave PAW DFT, with a cutoff of 570 eV (around which the plane waves fade out), the Γ point alone, Gaussian smearing of 0.02 eV and a dipole correction. Each gas is one molecule in a box, at the same cutoff. Structures were converged on r²SCAN+rVV10's own forces, to 0.03 eV/Å unless a doubt says otherwise, by our optimiser, in which a learned potential only chooses the next point. Each energy is then a single point with a search for lower electronic states, magnetic ones included. The values in HSE06-D3(BJ), rev-vdW-DF2, RPBE and ωB97M-V are such single points on r²SCAN+rVV10's structures, and not those methods' own minima or saddles. RPBE has no dispersion term, so can put a state that dispersion binds, as it does a large adsorbed molecule, far too high.", "search": "Paths were searched with the potential PET-MAD (PET-MAD-S 1.6, learned from r²SCAN without spin), with D3(BJ) added. From 30 choices of reacting atoms it relaxed 219 poses with the bonds half made, tried to climb from 37 of them to saddles, and drove the bonds from 20 other starts, and found 13 paths, repeats included. The choices were of these sorts: H goes to a terminal F of the same Hf atom; H goes to a bridging F of the same Hf atom; H goes to a terminal F that isn't bonded to that Hf atom; H goes to a bridging F that isn't bonded to that Hf atom. 5 of the lowest paths were then tried in DFT. The record gives one that runs downhill from the gas if there is one, and otherwise the lowest, preferring those without side reactions. Each saddle has a negative curvature in DFT, and was followed down on both sides. A lower path, or another reaction altogether, may exist. Any barrier between the gas and the path's start wasn't searched for in DFT. Where a path's products lie above its saddle, it was ranked mostly by their energy in the potential. The potential also searched for deeper bound states, from about 30 starts in which the ligand had already passed. By the potential, none was deep enough for its rise to the products to exceed the path's largest.", "zero_point_terms": "They are harmonic, from the vibrations of 13 atoms at and around the reacting bonds, with all the others held. None is given for a value whose free molecule isn't wholly among those atoms.", "warnings": "The optimiser's points go through the program's interface for dynamics, which can warn of a trajectory's energy whenever the search jumps to an unrelated structure. A real change of electronic state at a given structure shows against its single point, and is then listed as a doubt."}, "known_errors": ["This sort missed our check against the temperatures at which chlorosilanes begin to exchange Cl for F on fluoride powders, which tests only an order. Over 14 cases, the path's highest point over the free reagent in r²SCAN+rVV10 put 16 of 22 like pairs (73%) in the measured order, where the mark was 75% and chance gives 50%. No other reagent or sort of surface was tested. Si(CH₃)₄, which doesn't react, lay above SiCl₄ on 5 of the 5 fluorides that have both values, where the mark was 5 of 6. No single step's measured barrier was found.", "A search with twice the effort and another seed led DFT to a highest saddle or a product over 0.1 eV lower in 8 of 28 repeated cases (by up to 1.19 eV), and to another sort of outcome in 3. On bare oxides alone, it found a lower one in 4 of 7. A finer k-mesh changed 14 cases' energies by 0.003 eV on average (0.4% of their mean size), and by at most 0.01.", "Molecules and crystals passed our check of the changes between like cases, against measured or tabulated enthalpies, which include the vibrations that these energies lack. r²SCAN+rVV10's mean errors, with their shares of the enthalpies' mean size, were 0.17 eV (5%) for 19 sublimations of halides, 0.10 eV (9%) for 13 gaseous dimers and adducts, 0.31 eV (33%) for 9 gas reactions that each exchange two to four F for Cl (half of it from InF₃ alone) and 0.33 eV (35%) for 4 reactions that form gaseous acetylacetonates. In the first two groups its values mostly lie above the enthalpies. On r²SCAN+rVV10's structures the four shares were 4, 8, 50 and 52% in HSE06-D3(BJ); 11, 10, 39 and 46% in rev-vdW-DF2; 43, 42, 41 and 53% in RPBE; 4, 5, 35 and 24% in ωB97M-V.", "Energies are electronic ones, extrapolated to no smearing, with no zero-point, thermal or entropy terms and no spin–orbit coupling. They hold for this slab and coverage, and the slab's size wasn't varied for this case."], "doubts": ["An amorphous surface has many unlike sites, and this is one site of one small model.", "Some of these results are doubtful; see the notes after them."], "reacting_bonds": {"site_and_mechanism": "H goes to a bridging F of the same Hf atom", "bonds_to_form": ["O106–Hf59", "H105–F25"], "bonds_to_break": ["H105–O118"], "bonds_free_to_break_or_stay": ["F25–Hf56", "F25–Hf59"]}, "outcome": "One saddle was found on the path. The step's largest rise is from the adsorbed complex to the products apart.", "values": [{"quantity": "barrier", "definition": "The energy of the saddle less that of the adsorbed complex. The path itself starts 0.84 eV above the latter, and no barrier between those two was calculated.", "eV": {"r²SCAN+rVV10": 1.37, "HSE06-D3(BJ)": 1.45, "rev-vdW-DF2": 1.34, "RPBE": 1.23, "ωB97M-V": 1.45}, "agreement": "The slab's 4 methods with dispersion span 0.11 eV, or 8% of r²SCAN+rVV10's value.", "zero_point_term_to_add_eV": {"r²SCAN+rVV10": -0.08}}, {"quantity": "saddle's energy from the gas", "definition": "The energy of the saddle less that of the reactants apart. It's negative where the saddle lies below the gas's level.", "eV": {"r²SCAN+rVV10": -0.48, "HSE06-D3(BJ)": -0.17, "rev-vdW-DF2": -0.08, "RPBE": 1.21, "ωB97M-V": -0.36}, "agreement": "The slab's 4 methods with dispersion agree on the sign, and span 0.40 eV, or 83% of r²SCAN+rVV10's value. RPBE, without dispersion, has the opposite sign to r²SCAN+rVV10."}, {"quantity": "reverse barrier", "definition": "The energy of the saddle less that of the path's end.", "eV": {"r²SCAN+rVV10": 0.3, "HSE06-D3(BJ)": 0.33, "rev-vdW-DF2": 0.24, "RPBE": 0.21, "ωB97M-V": 0.3}, "agreement": "The slab's 4 methods with dispersion span 0.09 eV, or 30% of r²SCAN+rVV10's value.", "zero_point_term_to_add_eV": {"r²SCAN+rVV10": -0.05}}, {"quantity": "largest rise", "definition": "Each method's own largest rise from one state to a later one, between the reactants and the products, among the states that it calculated. In r²SCAN+rVV10 it's from the adsorbed complex to the products apart.", "eV": {"r²SCAN+rVV10": 1.72, "HSE06-D3(BJ)": 1.53, "rev-vdW-DF2": 1.52, "RPBE": 1.23, "ωB97M-V": 1.67}, "agreement": "The slab's 4 methods with dispersion span 0.20 eV, or 12% of r²SCAN+rVV10's value.", "zero_point_term_to_add_eV": {"r²SCAN+rVV10": -0.12}}, {"quantity": "adsorption energy", "definition": "The energy of the adsorbed complex less that of the reactants apart. It's negative where the gas binds, before it reacts. Only places near the reacting sites were searched.", "eV": {"r²SCAN+rVV10": -1.85, "HSE06-D3(BJ)": -1.62, "rev-vdW-DF2": -1.42, "RPBE": -0.01, "ωB97M-V": -1.81}, "agreement": "The slab's 4 methods with dispersion agree on the sign, and span 0.43 eV, or 23% of r²SCAN+rVV10's value."}, {"quantity": "reaction energy", "definition": "The energy of the products apart less that of the reactants apart. It's negative where the step releases energy. The surface after was relaxed from this path's end, and may not be in its lowest form.", "eV": {"r²SCAN+rVV10": -0.13, "HSE06-D3(BJ)": -0.1, "rev-vdW-DF2": 0.1, "RPBE": 0.78, "ωB97M-V": -0.15}, "agreement": "The slab's 4 methods with dispersion disagree on the sign, and span 0.25 eV, or 192% of r²SCAN+rVV10's value. RPBE, without dispersion, has the opposite sign to r²SCAN+rVV10."}, {"quantity": "reaction energy before anything leaves", "definition": "The energy of the path's end less that of the reactants apart.", "eV": {"r²SCAN+rVV10": -0.78, "HSE06-D3(BJ)": -0.49, "rev-vdW-DF2": -0.32, "RPBE": 1.0, "ωB97M-V": -0.67}, "agreement": "The slab's 4 methods with dispersion agree on the sign, and span 0.46 eV, or 59% of r²SCAN+rVV10's value. RPBE, without dispersion, has the opposite sign to r²SCAN+rVV10."}, {"quantity": "desorption energy of what leaves", "definition": "The energy of the products apart less that of the path's end. It includes the surface's relaxation afterwards, and no barrier to it was searched for.", "eV": {"r²SCAN+rVV10": 0.65, "HSE06-D3(BJ)": 0.4, "rev-vdW-DF2": 0.43, "RPBE": -0.22, "ωB97M-V": 0.52}, "agreement": "The slab's 4 methods with dispersion agree on the sign, and span 0.25 eV, or 38% of r²SCAN+rVV10's value. RPBE, without dispersion, has the opposite sign to r²SCAN+rVV10.", "zero_point_term_to_add_eV": {"r²SCAN+rVV10": -0.09}}, {"quantity": "reaction energy once the surface has settled", "definition": "The same equation's energy, with the surface after in the lowest form that a separate search found for the ligand on that atom. It was relaxed by DFT, at a cutoff of 570 eV throughout, and no path to it was calculated. This record's doubts don't cover that form. It counts from the lower form of the starting surface, and not from the path's own. In that form, 1 of the surface's own F has gone to a new site, and that state's energy includes this, on which the methods can differ much. Any moves count from a rebuilt surface, 0.24 eV below the prepared one in r²SCAN+rVV10, in which the Hf atom has moved 2.1 Å and has 6 F and 1 O as neighbours. r²SCAN+rVV10 chose those forms, and in RPBE the path's own starting surface is lower.", "eV": {"r²SCAN+rVV10": -0.41, "rev-vdW-DF2": -0.32, "RPBE": 0.06, "HSE06-D3(BJ)": -0.45, "ωB97M-V": -0.45}, "agreement": "The slab's 4 methods with dispersion agree on the sign, and span 0.13 eV, or 32% of r²SCAN+rVV10's value. RPBE, without dispersion, has the opposite sign to r²SCAN+rVV10."}], "rate_constants": {"about": "log₁₀ of rates in s⁻¹ over one saddle at one site, by harmonic transition-state theory. Each takes its method's energies, and r²SCAN+rVV10's quantum vibrations of the atoms that the zero-point terms cover, with those under 50 cm⁻¹ raised to that. The spread is that of the methods with dispersion. It isn't the whole error, since tunnelling, other paths, anharmonic motion and the other atoms' entropy are left out. None is given where a barrier is too low for the theory, or from a molecule that the method binds by under 3kT. They haven't been checked against measurements, and aren't rates of growth or etching.", "tables": [{"of": "From the adsorbed complex over the saddle. The molecule can desorb instead, so this doesn't rank gases by how readily they react. The products lie above this saddle, so the whole step can be far slower.", "rates": [{"celsius": 150, "log10_per_second": {"r²SCAN+rVV10": -3.1, "HSE06-D3(BJ)": -4.1, "rev-vdW-DF2": -2.8, "RPBE": null, "ωB97M-V": -4.0}, "spread_in_decades": 1.3}, {"celsius": 250, "log10_per_second": {"r²SCAN+rVV10": -0.1, "HSE06-D3(BJ)": -1.0, "rev-vdW-DF2": 0.1, "RPBE": null, "ωB97M-V": -0.9}, "spread_in_decades": 1.1}, {"celsius": 350, "log10_per_second": {"r²SCAN+rVV10": 1.9, "HSE06-D3(BJ)": 1.2, "rev-vdW-DF2": 2.1, "RPBE": null, "ωB97M-V": 1.2}, "spread_in_decades": 0.9}]}, {"of": "Backwards from the path's end over the saddle. The molecule can desorb instead, so this doesn't rank gases by how readily they react.", "rates": [{"celsius": 150, "log10_per_second": {"r²SCAN+rVV10": 9.2, "HSE06-D3(BJ)": 8.9, "rev-vdW-DF2": 9.9, "RPBE": null, "ωB97M-V": 9.2}, "spread_in_decades": 1.0}, {"celsius": 250, "log10_per_second": {"r²SCAN+rVV10": 9.8, "HSE06-D3(BJ)": 9.5, "rev-vdW-DF2": 10.3, "RPBE": null, "ωB97M-V": 9.7}, "spread_in_decades": 0.8}, {"celsius": 350, "log10_per_second": {"r²SCAN+rVV10": 10.1, "HSE06-D3(BJ)": 9.9, "rev-vdW-DF2": 10.6, "RPBE": null, "ωB97M-V": 10.1}, "spread_in_decades": 0.7}]}]}, "states": {"about": "All of these are r²SCAN+rVV10's, unless a key names another method. An atom's number is its place in the cell, and a bonded neighbour is any atom within about 1.3 times the sum of the covalent radii, which at a saddle can be a mere contact. Energies count from the surface before the step, with any arriving gas far away. An imaginary wavenumber is from DFT's curvature along a direction that the optimiser's model gave, so its size is a lower limit. Stiff vibrations are the harmonic ones above 1300 cm⁻¹, of the atoms around the reacting bonds alone. A slab's gap and edges are those of the whole thin slab at its k-points, surface states and underside included, so they aren't the material's own. Where a molecule has no bound empty level, its LUMO is a state of its box. The dipole is the whole cell's, and is positive where its positive end is on top.", "in_order": [{"state": "the surface before the step", "is": "a minimum", "lengths_Å": {"F25–Hf56": 2.22, "F25–Hf59": 2.02}, "bonded_neighbours_Å": {"F25": "Hf59 2.02, Hf56 2.22", "Hf56": "O96 2.05, O89 2.05, O86 2.06, O91 2.30, F12 2.10, F46 2.11, F25 2.22", "Hf59": "F48 1.87, F14 2.01, F25 2.02, F28 2.05, F40 2.07, F46 2.12"}, "bader_charges_e": {"F25": -0.74, "Hf56": 2.79, "Hf59": 2.9}, "gap_eV": {"r²SCAN+rVV10": 5.26, "HSE06-D3(BJ)": 6.54}, "band_edges_from_the_vacuum_eV": {"r²SCAN+rVV10": {"highest_filled": -8.98, "lowest_empty": -3.72}, "HSE06-D3(BJ)": {"highest_filled": -9.8, "lowest_empty": -3.26}}, "dipole_e_Å": -0.28}, {"state": "the arriving gas", "is": "a molecule of C₅H₂O₂F₆", "lengths_Å": {"H105–O118": 1.01}, "stiff_vibrations_per_cm": [1388, 1543, 1665, 2895], "bonded_neighbours_Å": {"H105": "O118 1.01", "O106": "C107 1.23", "O118": "H105 1.01, C113 1.31"}, "bader_charges_e": {"H105": 0.65, "O106": -1.15, "O118": -1.16}, "homo_lumo_gap_eV": {"r²SCAN+rVV10": 3.76, "HSE06-D3(BJ)": 4.67}}, {"state": "the adsorbed complex", "is": "a minimum off the path, the lowest that was found with the gas whole, which may lie at another site", "energy_eV": -1.85, "lengths_Å": {"H105–O118": 1.03, "O106–Hf53": 2.1, "H105–F42": 1.4}, "stiff_vibrations_per_cm": [1376, 1507, 1635, 2612], "bonded_neighbours_Å": {"F42": "Hf60 2.01", "Hf53": "O90 2.00, O104 2.00, O89 2.08, O106 2.10, O103 2.14, F13 2.08", "H105": "O118 1.03", "O106": "C107 1.25, Hf53 2.10", "O118": "H105 1.03, C113 1.28"}, "bader_charges_e": {"F42": -0.74, "Hf53": 2.76, "H105": 0.69, "O106": -1.25, "O118": -1.19, "sum over the atoms from the gas": 0.06}, "gap_eV": {"r²SCAN+rVV10": 3.38, "HSE06-D3(BJ)": 4.27}, "dipole_e_Å": 0.37, "other_bonds_since_the_reactants": "F13–Hf75 and Hf53–O106 formed"}, {"state": "the path's start", "is": "a minimum", "energy_eV": -1.01, "lengths_Å": {"O106–Hf59": 2.26, "H105–F25": 1.88, "H105–O118": 0.99, "F25–Hf56": 2.18, "F25–Hf59": 2.11}}, {"state": "the saddle", "is": "a saddle", "energy_eV": -0.48, "lengths_Å": {"O106–Hf59": 2.14, "H105–F25": 1.2, "H105–O118": 1.15, "F25–Hf56": 2.19, "F25–Hf59": 2.72}, "angles_deg": {"F25–Hf59–O106": 59, "O118–H105–F25": 172, "Hf56–F25–H105": 118, "Hf59–F25–H105": 112}, "imaginary_wavenumber_per_cm": 104, "stiff_vibrations_per_cm": [1473, 1560, 1634], "bonded_neighbours_Å": {"F25": "H105 1.20, Hf56 2.19, Hf59 2.72", "Hf56": "O86 2.05, O96 2.05, O89 2.09, O91 2.27, F46 2.09, F12 2.11, F25 2.19", "Hf59": "F48 1.89, F14 2.00, F40 2.02, F28 2.08, F46 2.13, F25 2.72, O106 2.14", "H105": "O118 1.15, F25 1.20", "O106": "C107 1.25, Hf59 2.14", "O118": "H105 1.15, C113 1.30, Hf53 2.43"}, "bader_charges_e": {"F25": -0.76, "Hf56": 2.8, "Hf59": 2.9, "H105": 0.7, "O106": -1.24, "O118": -1.24}, "gap_eV": {"r²SCAN+rVV10": 2.64, "HSE06-D3(BJ)": 3.71}, "dipole_e_Å": 0.59, "other_bonds_since_the_reactants": "F13–Hf75 and Hf53–O118 formed"}, {"state": "the path's end", "is": "a minimum", "energy_eV": -0.78, "lengths_Å": {"O106–Hf59": 2.11, "H105–F25": 0.99, "H105–O118": 1.43, "F25–Hf56": 2.24, "F25–Hf59": 3.81}, "stiff_vibrations_per_cm": [1437, 1614, 2622], "bonded_neighbours_Å": {"F25": "H105 0.99, Hf56 2.24", "Hf56": "O86 2.02, O96 2.04, O89 2.10, O91 2.27, F46 2.07, F12 2.12, F25 2.24", "Hf59": "F48 1.89, F14 1.99, F40 2.01, F28 2.07, F46 2.10, O106 2.11", "H105": "F25 0.99", "O106": "C107 1.26, Hf59 2.11", "O118": "C113 1.28, Hf53 2.28"}, "bader_charges_e": {"F25": -0.76, "Hf56": 2.8, "Hf59": 2.9, "H105": 0.73, "O106": -1.25, "O118": -1.26}, "gap_eV": {"r²SCAN+rVV10": 2.93, "HSE06-D3(BJ)": 4.03}, "dipole_e_Å": 0.46, "other_bonds_since_the_reactants": "F13–Hf75 and Hf53–O118 formed"}, {"state": "the surface after the step", "is": "a minimum", "lengths_Å": {"O106–Hf59": 2.09}, "stiff_vibrations_per_cm": [1470, 1646], "bonded_neighbours_Å": {"Hf56": "O96 2.01, O86 2.03, O89 2.04, O91 2.21, F46 2.04, F12 2.09", "Hf59": "F48 1.88, F14 2.01, F40 2.02, F28 2.08, F46 2.10, O106 2.09", "O106": "C107 1.27, Hf59 2.09", "O118": "C113 1.25, Hf53 2.15"}, "bader_charges_e": {"Hf56": 2.77, "Hf59": 2.9, "O106": -1.25, "O118": -1.25}, "gap_eV": {"r²SCAN+rVV10": 3.37, "HSE06-D3(BJ)": 4.2}, "band_edges_from_the_vacuum_eV": {"r²SCAN+rVV10": {"highest_filled": -8.19, "lowest_empty": -4.82}, "HSE06-D3(BJ)": {"highest_filled": -8.72, "lowest_empty": -4.52}}, "dipole_e_Å": 0.21, "other_bonds_since_the_reactants": "F13–Hf75 and Hf53–O118 formed"}, {"state": "the leaving gas", "is": "a molecule of HF", "lengths_Å": {"H105–F25": 0.92}, "stiff_vibrations_per_cm": [4093], "bonded_neighbours_Å": {"F25": "H105 0.92", "H105": "F25 0.92"}, "bader_charges_e": {"F25": -0.72, "H105": 0.72}, "homo_lumo_gap_eV": {"r²SCAN+rVV10": 9.74, "HSE06-D3(BJ)": 10.74}}]}, "structures": {"about": "Positions in Å of the reacting groups and the atoms that hold them, with the vacuum along +z. The minima and saddles are r²SCAN+rVV10's. The slab is periodic in its plane, so two bonded atoms may be printed a cell apart.", "the path's start": "F12 8.59 7.21 14.66; F14 9.93 12.45 15.25; F25 7.55 9.33 15.68; F28 7.19 12.77 15.07; F40 10.04 9.96 16.08; F46 8.71 10.41 13.92; F48 8.85 11.72 17.62; Hf53 3.71 9.25 14.58; Hf56 7.52 8.69 13.60; Hf59 8.39 11.26 15.85; O86 6.72 6.85 13.15; O89 5.62 9.49 13.89; O91 9.21 8.14 12.18; O96 7.02 9.55 11.80; H105 5.94 9.34 16.67; O106 6.42 11.08 16.94; C107 5.83 11.36 18.00; C108 6.03 12.75 18.63; F109 4.85 13.26 18.99; F110 6.79 12.63 19.73; F111 6.62 13.58 17.78; C112 4.99 10.44 18.66; C113 4.73 9.22 18.12; C114 3.78 8.23 18.77; F115 4.43 7.09 19.05; F116 3.28 8.72 19.91; F117 2.78 7.96 17.94; O118 5.24 8.73 17.00; H119 4.49 10.73 19.58", "the saddle": "F12 8.62 7.22 14.64; F14 9.90 12.62 15.05; F25 7.29 9.06 15.76; F28 7.13 12.70 15.17; F40 10.06 10.12 16.25; F46 8.59 10.39 14.15; F48 9.15 12.51 17.45; Hf53 3.69 9.17 14.62; Hf56 7.50 8.68 13.61; Hf59 8.57 11.45 15.99; O86 6.72 6.84 13.16; O89 5.58 9.48 13.88; O91 9.21 8.17 12.20; O96 7.02 9.55 11.81; H105 6.18 9.11 16.21; O106 7.08 10.87 17.40; C107 6.85 10.40 18.53; C108 7.80 10.82 19.68; F109 7.48 10.22 20.83; F110 9.04 10.47 19.35; F111 7.74 12.14 19.86; C112 5.79 9.53 18.83; C113 4.97 8.96 17.89; C114 3.81 8.10 18.42; F115 4.29 6.88 18.70; F116 3.30 8.62 19.54; F117 2.85 7.99 17.52; O118 5.10 8.99 16.59; H119 5.60 9.29 19.86", "the path's end": "F12 8.69 7.18 14.54; F14 9.95 12.76 15.15; F25 6.91 8.22 15.71; F28 7.12 12.80 15.18; F40 10.13 10.35 16.22; F46 8.26 10.27 14.48; F48 8.73 12.66 17.62; Hf53 3.67 9.19 14.64; Hf56 7.45 8.60 13.58; Hf59 8.59 11.63 16.05; O86 6.71 6.77 13.12; O89 5.56 9.47 13.86; O91 9.20 8.18 12.20; O96 7.01 9.53 11.81; H105 6.10 8.68 16.08; O106 7.31 10.39 17.17; C107 7.05 9.97 18.33; C108 8.11 10.18 19.43; F109 8.07 9.19 20.33; F110 9.33 10.22 18.90; F111 7.87 11.33 20.06; C112 5.85 9.37 18.72; C113 4.80 9.08 17.87; C114 3.45 8.75 18.54; F115 3.64 8.10 19.70; F116 2.81 9.89 18.81; F117 2.70 7.99 17.76; O118 4.83 9.08 16.60; H119 5.72 9.15 19.77"}, "notes_on_the_results": {"doubts": ["The path's start lies 0.84 eV above the adsorbed complex. No path up to it was converged, so a higher saddle may lie there.", "In the adsorbed complex, from which the barrier counts, the gas is bonded to Hf53 and not to the reacting site. It binds there by 1.85 eV in r²SCAN+rVV10, so much of that value may be its release, and not the reaction's own barrier.", "This path leaves the surface 0.52 eV above its lowest form, so its reaction energy, and any rise to its products, overstate what the exchange has to cost from this start."]}, "run_times": ["search for a molecule's low forms with the learned potential OrbMol-v2, 2 runs (2 to 15 atoms): 16 to 82 s each on 8 vCPUs (AMD EPYC).", "search for the step's paths with the learned potential PET-MAD and D3(BJ) (119 atoms): 5,018 s on 16 vCPUs (AMD EPYC).", "r²SCAN+rVV10 relaxation, with the learned potential PET-MAD choosing the steps, 12 runs (104 to 119 atoms): 48 to 186 s each on 16 vCPUs (AMD EPYC, AMD EPYC 9755, Intel Xeon, Intel Xeon 6975P-C).", "r²SCAN+rVV10 single point, with a search for lower electronic states, 15 runs (104 to 119 atoms): 94 to 615 s each on 16 vCPUs (AMD EPYC, AMD EPYC 9755, Intel Xeon).", "r²SCAN+rVV10 relaxation of a molecule in the DFT code, with the learned potential PET-MAD choosing the steps, 3 runs (2 to 15 atoms): 15 to 44 s each on 8 vCPUs (AMD EPYC, Intel Xeon).", "r²SCAN+rVV10 single point of a molecule in the DFT code, with a search for lower electronic states, 4 runs (2 to 15 atoms): 14 to 38 s each on 8 vCPUs (AMD EPYC, Intel Xeon).", "r²SCAN+rVV10 search for saddles and their ends in the DFT code, with the learned potential PET-MAD choosing the steps (119 atoms): 1,028 s on 16 vCPUs (AMD EPYC).", "rev-vdW-DF2 single point of a molecule in the DFT code, with a search for lower electronic states, 3 runs (2 to 15 atoms): 14 to 22 s each on 8 vCPUs (AMD EPYC).", "RPBE single point of a molecule in the DFT code, with a search for lower electronic states, 3 runs (2 to 15 atoms): 8 to 12 s each on 8 vCPUs (AMD EPYC).", "HSE06-D3(BJ) single point of a molecule in the DFT code, with a search for lower electronic states, 2 runs (15 atoms): 17 to 19 s each on one H200.", "ωB97M-V single point of a molecule in the DFT code, with a search for lower electronic states, 2 runs (15 atoms): 18 to 22 s each on one H200.", "HSE06-D3(BJ) single point of a molecule in the DFT code, with a search for lower electronic states, 2 runs (2 atoms): 13 to 19 s each on 8 vCPUs (AMD EPYC).", "ωB97M-V single point of a molecule in the DFT code, with a search for lower electronic states, 2 runs (2 atoms): 36 to 66 s each on 8 vCPUs (AMD EPYC).", "rev-vdW-DF2 single point, with a search for lower electronic states, 3 runs (104 to 117 atoms): 120 to 206 s each on 16 vCPUs (AMD EPYC 9755, Intel Xeon).", "RPBE single point, with a search for lower electronic states, 3 runs (104 to 117 atoms): 43 to 126 s each on 16 vCPUs (AMD EPYC, AMD EPYC 9755).", "HSE06-D3(BJ) single point, with a search for lower electronic states (104 atoms): 17 s on one H200.", "ωB97M-V single point, with a search for lower electronic states (104 atoms): 42 s on one H200.", "rev-vdW-DF2 single points on 4 structures in the DFT code, with a search for lower electronic states (119 atoms): 257 s on 16 vCPUs (AMD EPYC).", "RPBE single points on 4 structures in the DFT code, with a search for lower electronic states (119 atoms): 205 s on 16 vCPUs (AMD EPYC).", "HSE06-D3(BJ) single points on 4 structures in the DFT code, with a search for lower electronic states (119 atoms): 77 s on one H200.", "ωB97M-V single points on 4 structures in the DFT code, with a search for lower electronic states (119 atoms): 190 s on one H200.", "r²SCAN+rVV10 force constants by finite differences in the DFT code, 5 runs (104 to 119 atoms): 426 to 1,379 s each on 16 vCPUs (AMD EPYC, Intel Xeon).", "r²SCAN+rVV10 force constants by finite differences in the DFT code, 2 runs (2 to 15 atoms): 41 to 146 s each on 8 vCPUs (AMD EPYC).", "search for bound states with the learned potential PET-MAD and D3(BJ) (119 atoms): 326 s on 16 vCPUs (AMD EPYC).", "search for low forms with the learned potential PET-MAD and D3(BJ), 3 runs (99 to 117 atoms): 1,217 to 4,129 s each on 16 vCPUs (AMD EPYC, Intel Xeon).", "search for low forms with the learned potential PET-MAD and D3(BJ) (104 atoms): 1,740 s on 32 vCPUs (AMD EPYC).", "HSE06-D3(BJ) single point, with a search for lower electronic states, 2 runs (104 to 117 atoms): 24 to 29 s each on one H100.", "ωB97M-V single point, with a search for lower electronic states, 2 runs (104 to 117 atoms): 55 to 87 s each on one H100.", "r²SCAN+rVV10 relaxation of a molecule in the DFT code, with the learned potential OrbMol-v2 choosing the steps, 2 runs (2 to 15 atoms): 12 to 27 s each on 16 vCPUs (AMD EPYC).", "r²SCAN+rVV10 single point of a molecule in the DFT code, with a search for lower electronic states (15 atoms): 29 s on 16 vCPUs (AMD EPYC).", "rev-vdW-DF2 single point of a molecule in the DFT code, with a search for lower electronic states (15 atoms): 20 s on 16 vCPUs (AMD EPYC).", "RPBE single point of a molecule in the DFT code, with a search for lower electronic states (15 atoms): 13 s on 16 vCPUs (AMD EPYC)."]}